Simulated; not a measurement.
{"formula": "Au2Zn3", "space_group": "Cmcm", "property": "relaxed structure and formation energy", "method": {"name": "r²SCAN", "program": "our DFT code", "known_error": "On alloys and other crystals with few anions or none in our tests, it missed measured formation enthalpies by 0.05 eV per atom and volumes by 1.5% on average. Its competing phases and elements may have used any of our builds. Put on one zero, their energies agreed within 0.13 meV per atom in nine of ten, but about one magnetic run in fifty ended in another state."}, "notes": ["A learned potential took the relaxation's first steps, and DFT finished it. No distortion of lower symmetry was looked for, except any that an order of spins or orbitals brings, so the crystal may be unstable against one.", "The values with spin–orbit coupling rest on a further run, with no atom moved. All the others leave it out. In our tests on six compounds, our DFT code and VASP differed by 0.01 eV per atom on average in the coupling's effect on the formation energy.", "The hull is built from a list of measured and predicted phases of these elements, in the same method. Most of those were relaxed by a learned potential and then loosely by DFT, which in a few left the potential's cell as it was.", "In our tests the cohesive energies of 22 transition metals missed by 0.4 eV per atom on average, and a compound carries its elements' errors in proportion.", "The states at the Fermi level are averaged over about 0.1 eV.", "A label such as Zn1 counts that element's sites, in the structure's order.", "The formation energy is relative to fcc Au and hcp Zn.", "Our list of phases has no other structure of this formula, so none was compared."], "values": {"formation_energy_eV_per_atom": -0.211, "energy_above_hull_meV_per_atom": 0, "cohesive_energy_eV_per_atom": 2.46, "band_gap_eV": 0.0, "states_at_fermi_level_per_eV_per_atom": 0.22, "unenhanced_sommerfeld_coefficient_mJ_per_K2_per_mol_of_atoms": 0.53, "density_g_per_cm3": 12.79, "volume_Å3_per_atom": 15.33, "magnetic_order": "none", "formation_energy_with_spin_orbit_eV_per_atom": -0.223, "band_gap_with_spin_orbit_eV": 0.0, "states_at_fermi_level_with_spin_orbit_per_eV_per_atom": 0.23, "dimensions_of_bonding": 3, "is_polar": false, "nearest_neighbours_Å": {"Au–Zn": 2.69}, "neighbours": {"Au": "9 Zn at 2.69 to 2.84 Å and 3 Au (1 at 2.88 and 2 at 3.00 Å) [anticuboctahedron]", "Zn1": "8 Au (4 at 2.76, 2 at 2.78 and 2 at 2.84 Å) and 4 Zn (2 at 2.78 and 2 at 2.96 Å) [anticuboctahedron]", "Zn2": "5 Au at 2.69 to 2.83 Å and 7 Zn at 2.73 to 2.91 Å [anticuboctahedron]"}, "lowest_mixture_of_other_formulas": [{"formula": "AuZn", "space_group": "P2_13", "share_of_atoms": 0.6, "formation_energy_eV_per_atom": -0.232, "structure_is_by_analogy": true}, {"formula": "AuZn3", "space_group": "Pm-3n", "share_of_atoms": 0.4, "formation_energy_eV_per_atom": -0.18, "structure_is_from": "the Materials Project"}], "energy_above_that_mixture_meV_per_atom": 0}, "structure": {"cell": {"a": 13.817, "b": 4.833, "c": 4.591}, "sites": [["Au", "8g", 0.1042, 0.2005, 0.25], ["Zn", "4c", 0, 0.6937, 0.25], ["Zn", "8g", 0.2014, 0.6843, 0.25]], "relaxed_in": "r²SCAN", "before_relaxation": {"source": "a calculated one from the Alexandria database", "space_group": "Cmcm", "cell": {"a": 14.065, "b": 4.946, "c": 4.593}, "sites": [["Au", "8g", 0.1042, 0.1988, 0.25], ["Zn", "4c", 0, 0.6904, 0.25], ["Zn", "8g", 0.2016, 0.682, 0.25]]}}, "notes_on_the_results": {"notes": ["The AuZn in the mixture lies 10 meV per atom below a measured form, which is in space group Pm-3m (COD 1510322).", "The relaxed crystal is itself among the listed phases, one from Alexandria.", "No lower state came from starting with parallel spins."]}, "run_times": {"relaxation_and_ground_state": ["The learned potential PET-MAD, first guess at the structure, which DFT may not use (10 atoms): 16 s on 4 vCPUs (AMD EPYC).", "Our DFT code, r²SCAN single point, 5 runs (10 atoms): from 9 s (224 k-points, light settings) to 23 s (576 k-points) on 4 vCPUs (AMD EPYC), summing to 76 s.", "Our DFT code, r²SCAN relaxation, 2 runs (10 atoms): 13 s (240 k-points, 7 steps) and 22 s (576 k-points, 8 steps) on 16 vCPUs (AMD EPYC).", "Our DFT code, r²SCAN single point with band energies (10 atoms, 288 k-points, bands at 262 k-points): 12 s on 16 vCPUs (AMD EPYC).", "Our DFT code, r²SCAN single point with density of states (10 atoms, 189 k-points, 1,512-point k-mesh for the density of states): 9 s on 16 vCPUs (AMD EPYC).", "Our DFT code, r²SCAN+SOC single point with density of states (10 atoms, 189 k-points, 1,512-point k-mesh for the density of states): 34 s on 16 vCPUs (AMD EPYC).", "Together these used 30 vCPU-minutes."]}}